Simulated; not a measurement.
{"formula": "PNF2", "space_group": "Cmc2_1", "property": "point defect", "of": {"defect": "F on N's site"}, "method": {"name": "HSE06 supercell at one k-point, with the atoms held where r²SCAN+rVV10 left them after a search in PBEsol, and corrected for its size", "program": "VASP 6.6.1, with our DFT code for the band gap and the permittivities, and pydefect 0.10.1 for the correction"}, "notes": ["Charges from +2 to −2 were calculated, in a supercell of 64 atoms whose images lie 9.8 Å apart. There, at one mean-value k-point, away from Γ, VASP relaxed 18 defect structures with PBEsol, and then, with r²SCAN+rVV10, the best at each charge that the defect held. A relaxation stops, often at its first step in the second functional, once it is predicted to gain under 4 meV more in the first or 8 meV in the second, and that gain is counted. One that runs out of steps may have up to 50 meV left. The size correction (after Kumagai and Oba) uses a static permittivity of 2.6 to 4.9 by axis.", "The remaining notes are on the crystal's structure and ground state.", "The gap of a halide in r²SCAN+rVV10 is typically 25 to 35% too narrow, by our tests."], "caution": "Some of these results are doubtful; see the notes after them.", "structure": {"cell": {"a": 8.373, "b": 5.143, "c": 4.907}, "sites": [["P", "4a", 0, 0.144, 0], ["N", "4a", 0, 0.0999, 0.3135], ["F", "8b", 0.1399, 0.3279, 0.9304]], "relaxed_in": "r²SCAN+rVV10", "starting_structure": "a calculated one from the Materials Project"}, "values": {"host_band_gap_eV": 7.66, "stable_charges": null, "transition_levels": [{"charges": "+1/0", "above_valence_band_eV": 1.47, "below_conduction_band_eV": 6.19}, {"charges": "0/-2", "above_valence_band_eV": null, "below_conduction_band_eV": null}]}, "ground_state": {"method": "r²SCAN+rVV10", "program": "our DFT code", "energy_above_hull_meV_per_atom": 0, "magnetic_order": "none"}, "notes_on_the_results": {"notes": ["VASP then ran HSE06 on four of the defect's structures and on the perfect cell, with the atoms held. Those are the states that were stable in r²SCAN or might become so, and the hybrid hasn't tested any other charge. The valence-band top is the perfect cell's highest level, moved by r²SCAN's step from its k-point to the true top, and the gap of 7.7 eV is HSE06's by our DFT code.", "The study in r²SCAN has these doubts. At a charge of −1, but for the move of the conduction-band bottom to HSE06's, electrons are bound hardly more deeply than in the perfect crystal, if at all, and may lie on the host. So that charge isn't counted. Whether a charge more negative than 0 is stable isn't known, since that turns on an energy that this method can't give. The hybrid ran only on its structures, so a level beside a charge of −1 isn't settled here either.", "As the Fermi level rises through the gap, the defect's charge seems to go from +1 to 0, then −2. (+1/0) lies 1.47 eV above the valence-band top and 6.19 eV below the conduction-band bottom. (0/−2) isn't settled, and came out 5.90 eV above the valence-band top and 1.76 eV below the conduction-band bottom. It takes more than one electron at once, but there the charge −1 lies 0.01 eV higher, so near that a negative U isn't shown.", "Counting from the valence-band top, the study from r²SCAN+rVV10's energies, in the same gap, has (+1/0) at 1.64 eV; (0/−1) at 5.73 eV; (−1/−2) at 5.89 eV. Not all of that study's levels are settled.", "At a charge of +1, with one unpaired electron and 69% of the atoms' spin on one P and one N, it has 1 P at 1.51 Å, where N had 2 P at 1.55 Å (of which 1 P is now 2.92 Å away), and lies 0.4 Å off the site, and one P atom has moved 1.0 Å away from the defect's site. At a charge of 0, it has 1 P at 1.58 Å, where N had 2 P at 1.55 Å (of which 1 P is now 2.63 Å away), and lies 1.8 Å off the site, and 2 F atoms have moved 1.0 to 1.2 Å off their sites. At a charge of −2, it has 1 P at 1.71 Å, where N had 2 P at 1.55 Å (of which 2 P are now 2.70 to 3.23 Å away), and lies 2.1 Å off the site, and 2 F atoms have moved 0.6 to 0.7 Å away from the defect's site.", "At a charge of −2 at least one starting structure didn't settle, or rearranged the whole cell, and is left out.", "At a charge of −2 it has moved so far that it is really an interstitial beside a vacancy. Only the nearest neighbours are listed, so longer bonds may be left out.", "HSE06 often makes so wide a gap too narrow, by a few tenths of an eV or, in the widest, by over 2 eV, so levels may lie further from one edge or both than is given, and one just inside the true gap may be missed."], "on_the_method": {"known_error": "This sort of defect wasn't checked systematically, but donors' levels deeper than 0.1 eV were 0.3 eV from measured ones on average, and anion vacancies' 0.5 eV."}}, "run_times": {"this_property": ["Our DFT code, r²SCAN single point, 2 runs (8 atoms): 6 s (96 k-points) and 10 s (392 k-points) on 4 vCPUs (AMD EPYC).", "Our DFT code, r²SCAN single point with band energies, 2 runs (8 atoms, 96 k-points): 6 s (bands at 12 k-points) and 12 s (bands at 113 k-points) on 4 vCPUs (AMD EPYC).", "Our DFT code, HSE06 single point with band energies (8 atoms, 64 k-points, bands at 3 k-points): 26 s on 16 vCPUs (AMD EPYC).", "Our DFT code, r²SCAN single point with band energies (8 atoms, 180 k-points, bands at 4 k-points): 5 s on 4 vCPUs (AMD EPYC).", "Our DFT code, r²SCAN DFPT Γ-point phonons, permittivity and Born charges with their ground state (8 atoms, 96 k-points, further k-points of its own for the field's response): 13 s on 16 vCPUs (AMD EPYC).", "pydefect, finite-size charge corrections, 21 runs: 2 to 4 s each on 4 vCPUs (AMD EPYC), summing to 45 s.", "Its runs, timed or not, include those on the perfect crystal, and the semilocal search for the defect's structures."]}}